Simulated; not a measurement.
{"formula": "Ca2Ge", "space_group": "Fm-3m", "property": "refractive index and optical absorption", "method": {"name": "r²SCAN by independent particles, moved to HSE06's gap, without excitons, local fields, phonons or spin–orbit coupling", "program": "dft", "known_error": "In our tests on 54 crystals with direct gaps over 1.2 eV, it missed the refractive index measured below the gap by 3% on average, while Abbe numbers were about a quarter too high, and absorption near the edge was often only half the measured."}, "notes": ["The onsets share the error of HSE06's gap. In our tests on 150 semiconductors to which it gave 1 to 4 eV, HSE06 missed the measured gap by 0.3 eV on average, and was up to about 1 eV too narrow in ionic ones."], "caution": "Some of these results are doubtful; see the notes after them.", "structure": {"cell": {"a": 7.172}, "sites": [["Ca", "8c", 0.25, 0.25, 0.25], ["Ge", "4a", 0, 0, 0]], "relaxed_in": "r²SCAN", "starting_structure": "a calculated one from the Materials Project"}, "values": {"refractive_index_at_long_wavelengths": 3.16, "electronic_permittivity": 9.99, "refractive_index_at_589_nm": 2.99, "abbe_number": null, "onset_of_direct_absorption_at_1_per_μm_eV": 1.08, "onset_above_band_gap_eV": 0.05, "onset_of_direct_absorption_at_10_per_μm_eV": 1.4, "direct_absorption_at_589_nm_per_μm": 20, "efficiency_of_an_ideal_solar_cell_0.5_μm_thick_by_direct_absorption_percent": 30.2}, "ground_state": {"method": "r²SCAN", "program": "dft", "energy_above_hull_meV_per_atom": 0, "magnetic_order": "none"}, "notes_on_the_results": {"notes": ["Every transition is moved up by 0.25 eV, which makes the least direct gap 1.08 eV, as in HSE06. The band gap in HSE06 is 1.03 eV, and without phonons nothing is absorbed between the two.", "The transition across r²SCAN's least direct gap, at X, is allowed: its Kane energy 2|p|²/m is 1.06 eV, as a mean over polarisations. That is summed over the 2 transitions within about 0.03 eV of the lowest.", "Up to 8 eV, the mean ε₂, smoothed, has 6 peaks, of which the lowest in energy and the most prominent are 6.9 at 1.9 eV, 15 at 3.1 eV, 14 at 3.7 eV and 10 at 5.0 eV.", "Light of 589 nm lies above the direct gap, so the index there is the real part of a complex one, which we haven't tested and which can change fast with the wavelength. The index rises by 0.2791 from 656 to 486 nm, for an Abbe number of 7.1, which doesn't count, since the crystal absorbs at or near those wavelengths.", "Sunlight (AM1.5G) offers 46.6 mA/cm² above the band gap of 1.03 eV, of which a film 500 nm thick on a mirror, with no reflection at its front, absorbs 44.5. With only the radiative loss of a perfect absorber with that gap, a film's efficiency would be 30.2%.", "The remaining notes are on the crystal's structure and ground state.", "At its size, the gap in r²SCAN is typically 20 to 40% too narrow, by our tests, and can be under half the real one."]}, "run_times": {"this_property": ["HSE06 single point with band energies (3 atoms, 6×6×6 k-mesh, bands at 3 k-points): 16 s on 16 vCPUs (AMD EPYC).", "r²SCAN single point with independent-particle optics, 2 runs (3 atoms, 7×7×7 k-mesh): 4 s (1 k-point for the optics, 16 empty bands) and 12 s (27 empty bands) on 4 vCPUs (AMD EPYC).", "Together these used 5.3 vCPU-minutes."]}}